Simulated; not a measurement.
{"formula": "Ru2Ge3", "space_group": "Pbcn", "property": "Seebeck coefficient against doping and temperature", "of": {"carriers": "electrons"}, "method": {"name": "Boltzmann equation at a constant relaxation time, on HSE06's bands without spin–orbit coupling", "program": "The DFT code and BoltzTraP2 26.3.1", "known_error": "In our tests on 16 doped crystals with gaps under 1 eV in r²SCAN, it missed 66 measured coefficients by 20 μV/K in the median, and nine in ten by under 70. Those tests were with spin–orbit coupling. Our tests had bands that were fitted to HSE06's levels at fewer k-points. Our checks add no k-points between the lines that a note describes, so a value can occasionally be off by several times what they show, above all where many bands cross near an edge, as in a supercell."}, "notes": ["In an intermetallic compound of a transition metal, HSE06 can make the gap far too wide.", "Each mass is that of one parabolic band with as many electrons and the same conductivity or Seebeck coefficient. Those are of the electrons alone, and count the undoped crystal's own among them.", "The values without an axis are for grains of all orientations side by side.", "While one sign of carrier conducts, the coefficient depends on how the relaxation time changes with energy, and not on its length. The second set of values has scattering in proportion to the density of states, which in doped crystals missed measurements by more, nearly always falling short, and sometimes had the wrong sign.", "Doping only moves the Fermi level in the static crystal's bands, which is crude at 10²¹ per cm³. Phonon drag and polarons are left out, and whether the crystal can be so doped or so heated isn't calculated.", "The remaining notes are on the crystal's structure and ground state.", "In an intermetallic compound, boride, carbide or silicide of a transition metal, the gap in r²SCAN can be too wide as well as too narrow."], "caution": "Some of these results are doubtful; see the notes after them.", "structure": {"cell": {"a": 11.462, "b": 9.248, "c": 5.726}, "sites": [["Ru", "4c", 0, 0.0434, 0.25], ["Ru", "4c", 0, 0.5741, 0.25], ["Ru", "8d", 0.2462, 0.1877, 0.2414], ["Ge", "8d", 0.074, 0.2158, 0.9591], ["Ge", "8d", 0.1344, 0.3989, 0.4025], ["Ge", "8d", 0.1749, 0.0666, 0.5878]], "relaxed_in": "r²SCAN", "starting_structure": "a calculated one from the Materials Project"}, "values": {"net_doping_per_cm3": [1e+18, 1e+19, 1e+20, 1e+21], "seebeck_coefficient_microvolt_per_K": {"300 K": [-647, -449, -255, -92], "600 K": [-732, -538, -341, -157], "900 K": [null, -556, -388, -197]}, "seebeck_coefficient_with_scattering_by_density_of_states_microvolt_per_K": {"300 K": [-592, -394, -203, -66], "600 K": [-527, -486, -292, -116], "900 K": [526, null, -328, -152]}, "seebeck_coefficient_by_axis_microvolt_per_K": {"a": {"300 K": [-668, -470, -274, null], "600 K": [-737, -543, -345, null], "900 K": [null, null, null, null]}, "b": {"300 K": [-631, -433, -244, -150], "600 K": [-763, -596, -402, -227], "900 K": [455, -480, -440, -243]}, "c": {"300 K": [-641, -444, -250, -88], "600 K": [-726, -529, -332, -146], "900 K": [-359, -565, -376, -184]}}, "conductivity_over_relaxation_time_1e18_per_ohm_m_s": {"300 K": [0.014, 0.14, 1.4, 12], "600 K": [0.013, 0.12, 1.2, 12], "900 K": [0.034, 0.12, 1.1, 11]}, "conductivity_over_relaxation_time_by_axis_1e18_per_ohm_m_s": {"a": {"300 K": [0.0093, 0.093, 0.96, 9.8], "600 K": [0.0092, 0.092, 0.91, null], "900 K": [0.025, null, null, null]}, "b": {"300 K": [0.0027, 0.027, 0.26, 2.1], "600 K": [0.003, 0.029, 0.29, 3.4], "900 K": [0.041, 0.039, 0.35, 3.8]}, "c": {"300 K": [0.03, 0.3, 2.9, 25], "600 K": [0.025, 0.25, 2.5, 23], "900 K": [0.037, 0.22, 2.1, 20]}}, "undoped_seebeck_coefficient_microvolt_per_K": {"600 K": 581, "900 K": 389}, "undoped_seebeck_coefficient_with_scattering_by_density_of_states_microvolt_per_K": {"600 K": 711, "900 K": 466}, "undoped_seebeck_coefficient_by_axis_microvolt_per_K": {"a": {"600 K": 579, "900 K": 386}, "b": {"600 K": 740, "900 K": 499}, "c": {"600 K": 203, "900 K": 125}}, "undoped_conductivity_over_relaxation_time_1e18_per_ohm_m_s": {"600 K": 0.0019, "900 K": 0.055}, "undoped_conductivity_over_relaxation_time_by_axis_1e18_per_ohm_m_s": {"a": {"600 K": 0.0014, "900 K": 0.041}, "b": {"600 K": 0.0031, "900 K": 0.089}, "c": {"600 K": 0.0013, "900 K": 0.037}}, "undoped_carriers_of_each_sign_per_cm3": {"600 K": 1.6e+16, "900 K": 5e+17}, "fermi_level_above_the_conduction_band_bottom_eV": {"300 K": [-0.13, -0.07, 0.0, 0.1], "600 K": [-0.32, -0.2, -0.08, 0.07], "900 K": [-0.51, -0.35, -0.17, 0.04]}, "conductivity_mass_in_electron_masses": {"300 K": [2.0, 2.0, 2.0, 2.3], "600 K": [2.3, 2.3, 2.3, 2.4], "900 K": [2.5, 2.5, 2.5, 2.7]}, "seebeck_mass_in_electron_masses": {"300 K": [3.3, 3.3, 3.3, 3.3], "600 K": [3.3, 3.3, 3.3, 3.2], "900 K": [null, 3.2, 3.2, 3.1]}, "highest_power_factor_over_relaxation_time_1e10_W_per_m_K2_s": {"300 K": 12, "600 K": 28, "900 K": null}, "doping_at_that_power_factor_per_cm3": {"300 K": 4e+20, "600 K": 1e+21, "900 K": null}, "seebeck_coefficient_at_that_power_factor_microvolt_per_K": {"300 K": -146, "600 K": -157, "900 K": null}, "gap_of_these_bands_eV": 0.87}, "ground_state": {"method": "r²SCAN", "program": "dft", "energy_above_hull_meV_per_atom": 0, "magnetic_order": "none"}, "notes_on_the_results": {"notes": ["HSE06's levels were calculated at every k-point. A rough fit to them, from r²SCAN's bands, served only to choose the first of those k-points.", "The bands have a gap of 0.87 eV, against a gap of 0.53 eV in r²SCAN. HSE06 was made self-consistent on a thin k-mesh, which can widen a narrow gap by about 0.05 eV.", "Within 0.3 eV of their bottom, the conduction bands have minima at Γ (one valley), at the zone-boundary point k = (0, 0.5, 0) (one valley, 0.04 eV higher) and at the zone-boundary point k = (0.5, 0.5, 0) (one valley, 0.26 eV higher). Here k is in the reciprocal axes of the conventional cell. Valleys with a barrier of under 15 meV between them count as one. Where two bands cross, the interpolation can make the crossing look like a valley.", "These bands leave out spin–orbit coupling, which in so large a cell could need more than the 108 GiB of memory that we gave a run. It would change the coefficient wherever it splits or moves a band's edge. In the DFT code's r²SCAN, the bands have a gap of 0.53 eV with it, and a gap of 0.53 eV without.", "The sums count the calculated bands' states within 1.2 eV of the band edges, with BoltzTraP2's limit on the Fermi function's argument (fd._FD_XMAX) set to 60. For the second set, our script finds the mean squared velocity at each energy in bins of 0.005 meV, on up to eight randomly shifted k-meshes.", "BoltzTraP2 interpolated the bands from 219 k-points that symmetry leaves distinct, and misses further points near the edges by about 3 meV. The crystal's lattice planes lie up to 11.5 Å apart, so each k-point near a band edge was put on a line of 12 across the zone, at right angles to those planes. As a check, the sums were repeated with lines of half as many, and with a Fourier series that is smoother from one line to the next, each time with other random shifts. That changes the given tables of Seebeck coefficients and conductivities by 5% or less, with a coefficient's size taken as at least 86 μV/K and at most 500. Any that it changes by over 5%, or doesn't give, is null, as is an axis's coefficient wherever its conductivity is. So is any mass or power factor that rests on one, or itself changes by over 10%, or whose best doping isn't settled.", "The undoped crystal's own electrons and holes change the coefficient by 10 μV/K or more up to 10¹⁹ per cm³ at 900 K, and the second set's often at heavier doping and lower temperature too. Those values, of which some even have their sign reversed, hang on the gap, and on giving electrons and holes the same relaxation time.", "The undoped values hang on the gap, and the coefficient above all on the assumption that electrons and holes have the same relaxation time. At 600 K they hold only for a perfect crystal, since a real one's defects can outnumber so few carriers. At 300 K so few carriers cross the gap that they aren't given.", "The highest power factor is sought among the dopings of 10¹⁷ to 10²¹ per cm³ that give the coefficient the carriers' own sign, and leave the Fermi level within 0.5 eV of the gap. At 600 K it is still rising at one of those limits."]}, "run_times": {"this_property": ["r²SCAN single point with band energies, 7 runs (40 atoms, 36 k-points): from 18 s (bands at 5 k-points) to 38 s (bands at 37 k-points) on 16 vCPUs (AMD EPYC), summing to 3.2 min.", "Gaussian-process model of a hybrid's correction to the bands, 4 runs: 1 to 3 s each on 4 vCPUs (AMD EPYC), summing to 8 s.", "HSE06 single point with band energies, 7 runs (40 atoms, 8 k-points, bands at 6 k-points, light settings): 34 to 40 s each on 32 vCPUs (AMD EPYC), summing to 4.3 min.", "HSE06 single point with band energies, 15 runs (40 atoms, 8 k-points, light settings): from 80 s (bands at 18 k-points) to 8.5 min (bands at 17 k-points) on 32 vCPUs (Intel Xeon), summing to 48 min.", "BoltzTraP2, band interpolation and Boltzmann transport, 3 runs (40 atoms, 27 bands): from 10 s (219 irreducible k-points) to 12 s (154 irreducible k-points) on 4 vCPUs (Intel Xeon), summing to 33 s.", "BoltzTraP2, band interpolation and search for valleys (40 atoms, 27 bands, 109 irreducible k-points): 2 s on 4 vCPUs (Intel Xeon).", "Together these used 29 vCPU-hours."]}}